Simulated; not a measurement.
{"formula": "Sr2Sn", "space_group": "Pnma", "property": "dielectric response", "method": {"name": "r²SCAN perturbation theory, at 0 K", "program": "dft", "known_error": "In our tests against measurements, in r²SCAN, electronic permittivities of main-group and closed-shell compounds were typically 4% too high (65 crystals), and static ones from 20 to 40 were 16% off (20, mostly measured at room temperature)."}, "notes": ["In our tests on crystals that have gaps under 1.5 eV and no Pb or Bi, the electronic permittivity was up to 40% off.", "The indices and the reflectance, at normal incidence, hold well below the gap and above the vibrations, and the polarisability is by Clausius and Mossotti's relation. A single permittivity is a mean over directions, and the single index and the reflectance follow from the mean electronic permittivity. The principal indices are listed lowest first, and the birefringence is their spread.", "Tensors have x along a and y in the plane of a and b, and a Born tensor is that of the atom at its site's listed position, with a row for each direction of the field. An element's sites are numbered in the structure's order.", "The listed frequencies are harmonic, at Γ and transverse, with each degenerate set given once. Stability away from Γ wasn't calculated.", "The values leave out spin–orbit coupling."], "caution": "Some of these results are doubtful; see the notes after them.", "values": {"static_permittivity": 23.7, "electronic_permittivity": 13.4, "ionic_permittivity": 10.3, "refractive_index": 3.66, "principal_refractive_indices": [3.613, 3.625, 3.736], "birefringence": 0.123, "reflectance_below_the_gap": 0.326, "electronic_polarisability_Å3_per_formula_unit": 22.1, "static_permittivity_tensor": [[25.3, 0, 0], [0, 23.5, 0], [0, 0, 22.2]], "electronic_permittivity_tensor": [[14.0, 0, 0], [0, 13.1, 0], [0, 0, 13.1]], "born_charges_e": [{"site": "Sr1", "mean": 2.2, "tensor": [[1.99, 0, 0], [0, 2.43, 0], [0.07, 0, 2.18]]}, {"site": "Sr2", "mean": 1.64, "tensor": [[1.82, 0, -0.17], [0, 1.46, 0], [-0.1, 0, 1.63]]}, {"site": "Sn", "mean": -3.83, "tensor": [[-3.81, 0, 0.11], [0, -3.89, 0], [-0.15, 0, -3.81]]}], "infrared_active_frequencies_cm-1": [52, 60, 87, 88, 89, 98, 101, 115, 125, 127, 127, 135], "permittivity_that_each_adds": [0.61, 0.82, 2.89, 0.63, 1.75, 0.99, 1.2, 0.19, 0.0, 0.58, 0.03, 0.6], "other_optical_frequencies_cm-1": [48, 57, 63, 66, 68, 76, 78, 79, 83, 83, 86, 87, 92, 105, 110, 119, 127, 131, 134, 138, 140], "highest_polar_longitudinal_frequency_cm-1": 148}, "structure": {"cell": {"a": 8.462, "b": 5.377, "c": 10.102}, "sites": [["Sr", "4c", 0.0205, 0.25, 0.1793], ["Sr", "4c", 0.1544, 0.25, 0.5745], ["Sn", "4c", 0.2518, 0.25, 0.8941]], "relaxed_in": "r²SCAN", "starting_structure": "a measured one from the Crystallography Open Database"}, "ground_state": {"method": "r²SCAN", "program": "dft", "energy_above_hull_meV_per_atom": 0, "magnetic_order": "none"}, "notes_on_the_results": {"notes": ["The k-mesh may be coarse for the vibrations. It wasn't refined further, since a small error in their forces would change the static permittivity by under 4%.", "The least direct gap is only 0.52 eV in r²SCAN, whose gaps are usually too narrow, so the electronic permittivity and the figures that follow from it may be too large. In our tests r²SCAN's ε∞ was 7% above measurement in GaAs, but 29% in Cu₂O, whose band edge has d states.", "Of the 10.3 that the ions add to the mean permittivity, 2.89 comes from the vibration at 87 cm⁻¹ (kinetic energy 67% Sr and 33% Sn), 1.75 from that at 89 cm⁻¹ (72% Sr and 28% Sn) and 1.20 from that at 101 cm⁻¹ (61% Sr and 39% Sn). The lowest vibration that adds 0.1 or more is at 52 cm⁻¹ (62% Sr and 38% Sn), and adds 0.61. The polar vibrations' mean frequency, weighted by what each adds and taken over inverse squares, is 85 cm⁻¹.", "The lowest optical vibration's kinetic energy is 54% Sn and 46% Sr, and the highest one's 85% Sr and 15% Sn.", "The structure's symmetry forbids piezoelectricity.", "The remaining notes are on the crystal's structure and ground state.", "Learned potentials relaxed some other structures of this formula and put them higher, and DFT didn't calculate them, so one may still be lower.", "At its size, the gap in r²SCAN is typically 20 to 40% too narrow, by our tests, and can be under half the real one."]}, "run_times": {"this_property": ["r²SCAN DFPT Γ-point phonons, permittivity and Born charges with their ground state (12 atoms, 90 k-points, further k-points of its own for the field's response): 2.5 min on 16 vCPUs (AMD EPYC)."]}}